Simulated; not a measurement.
{"formula": "SrSiN2", "space_group": "P2_1/c", "property": "point defect", "of": {"defect": "Li on Sr's site"}, "method": {"name": "HSE06 supercell at one k-point, with the atoms held where r²SCAN left them after a search in PBEsol, and corrected for its size", "program": "VASP 6.6.1, with our DFT code for the band gap and the permittivities, and pydefect 0.10.1 for the correction", "known_error": "Only two deep acceptors' levels were checked, which were 0.06 and 0.13 eV deeper than measured; it binds localised holes less deeply than our study in r²SCAN, by up to 2 eV in the widest gaps."}, "notes": ["Charges from +1 to −1 were calculated, in a supercell of 64 atoms whose images lie 9.6 Å apart. There, at one mean-value k-point, away from Γ, VASP relaxed seven defect structures with PBEsol, and then, with r²SCAN, the best at each charge that the defect held. A relaxation stops, often at its first step in the second functional, once it is predicted to gain under 4 meV more in the first or 8 meV in the second, and that gain is counted. One that runs out of steps may have up to 50 meV left. The size correction (after Kumagai and Oba) uses a static permittivity of 13.7 to 16.0 by axis.", "The remaining notes are on the crystal's structure and ground state.", "The gap in r²SCAN is typically 20 to 30% too narrow, by our tests."], "caution": "Some of these results are doubtful; see the notes after them.", "values": {"host_band_gap_eV": 4.08, "stable_charges": [0, -1], "further_charges_may_be_stable": true, "transition_levels": [{"charges": "0/-1", "above_valence_band_eV": null, "below_conduction_band_eV": null}]}, "structure": {"cell": {"a": 5.995, "b": 7.273, "c": 5.509, "beta": 113.49}, "sites": [["Sr", "4e", 0.1617, 0.0707, 0.3241], ["Si", "4e", 0.3926, 0.6413, 0.4343], ["N", "4e", 0.2819, 0.7274, 0.1188], ["N", "4e", 0.2932, 0.0899, 0.9162]], "relaxed_in": "r²SCAN", "starting_structure": "a measured one from the Crystallography Open Database"}, "ground_state": {"method": "r²SCAN", "program": "our DFT code", "energy_above_hull_meV_per_atom": 0, "magnetic_order": "none"}, "notes_on_the_results": {"notes": ["VASP then ran HSE06 on two of the defect's structures and on the perfect cell, with the atoms held. Those are the states that were stable in r²SCAN or might become so, and the hybrid hasn't tested any other charge. The valence-band top is the perfect cell's highest level, moved by r²SCAN's step from its k-point to the true top, and the gap of 4.1 eV is HSE06's by our DFT code.", "As the Fermi level rises through the gap, the defect's charge goes from 0 to −1. (0/−1) isn't settled: at a charge of 0, the study in r²SCAN, with self-interaction taken out, traps its hole, and the hybrid binds it less than that study does, and by under 0.6 eV if at all, on a structure from that study. It isn't known whether the defect can turn positive.", "Counting from the valence-band top, the study from r²SCAN's energies, in the same gap, has (0/−1) at 0.50 eV. That study's energy at a charge of 0 isn't plain r²SCAN's, whose self-interaction tends to spread a carrier. The trapped hole's energy is taken from its orbital, as calculated in the same structure without that carrier.", "At a charge of −1, it has 2 N at 1.98 to 2.08 Å and 1 Si at 3.12 Å, where Sr had 7 N at 2.58 to 3.04 Å and 1 Si at 3.09 Å (of which 5 N are now 3.25 to 3.61 Å away), and lies 0.9 Å off the site.", "With self-interaction taken out, the study in r²SCAN traps a hole 0.50 eV from the valence-band top, at a charge of 0. Methods can differ by half an eV or more on such a carrier, even on one structure.", "These further numbers aren't settled. A state at a charge of 0 isn't counted, since a carrier is bound less than in r²SCAN with its self-interaction taken out. If it is counted, then by HSE06's own states, at 0 and −1, (0/−1) lies 0.23 eV above the valence-band top. The energy of so spread a hole depends on the cell. At its one k-point, the perfect crystal's highest filled level lies 0.26 eV below the valence-band top, and the hole gains up to 0.15 eV by exchange with itself.", "Places off the site weren't searched at a charge of −1, and so small an ion may lie lower at one. Only the nearest neighbours are listed, so longer bonds may be left out.", "No starting structure put a second hole into the first one's distortion, so a state with two may lie lower than any here, which would deepen its level or add one.", "HSE06 often makes so wide a gap too narrow, by a few tenths of an eV or, in the widest, by over 2 eV, so levels may lie further from one edge or both than is given, and one just inside the true gap may be missed."]}, "run_times": {"this_property": ["Our DFT code, r²SCAN single point (16 atoms, 48 k-points): 7 s on 4 vCPUs (AMD EPYC).", "Our DFT code, HSE06 single point with band energies (16 atoms, 24 k-points, bands at 3 k-points): 47 s on 16 vCPUs (AMD EPYC).", "Our DFT code, r²SCAN single point with band energies (16 atoms, 90 k-points, bands at 4 k-points): 13 s on 4 vCPUs (AMD EPYC).", "Our DFT code, r²SCAN DFPT Γ-point phonons, permittivity and Born charges with their ground state (16 atoms, 48 k-points, further k-points of its own for the field's response): 28 s on 16 vCPUs (AMD EPYC).", "pydefect, finite-size charge corrections, 17 runs: 2 to 4 s each on 4 vCPUs (AMD EPYC), summing to 43 s.", "Its runs, timed or not, include those on the perfect crystal, and the semilocal search for the defect's structures."]}}